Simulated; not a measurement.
{"formula": "Sb2S3", "space_group": "C2/m", "property": "doping limits", "method": {"name": "r²SCAN+rVV10 supercells of the charged native defects, at one k-point, corrected for their size, and set against HSE06's band edges", "program": "VASP 6.6.1, with our DFT code for the band edges and the permittivity, and pydefect 0.10.1 for the correction", "known_error": "Where two crystals' limits differed by 0.75 eV or more, the one with the lower value had reached the higher measured carrier density in 26 of 26 p-type pairs, mostly against three oxides, and 36 of 47 n-type ones, and in wide gaps the limits can be too hopeful by 0.7 eV or more."}, "notes": ["The limits are from vacancies of Sb and S; interstitial Sb and S; the antisites S on Sb and Sb on S. Net charges are in brackets, with any spin. With its electrons paired, each is taken at its usual charges. Unpaired electrons are tried where one of those states has a level for them. A listed state needn't be the defect's stable one anywhere in the gap, and at a high charge may include carriers that the host traps beside it. The supercell has 50 atoms, and its images lie 9.5 Å apart. There, at one mean-value k-point, away from Γ, VASP relaxed 32 defect structures with PBEsol, and then, with r²SCAN+rVV10, each defect's best at each charge that it held. A relaxation stops, often at its first step in the second functional, once it is predicted to gain under 4 meV more in the first or 8 meV in the second, and that gain is counted. One that runs out of steps may have up to 50 meV left. The size correction (after Kumagai and Oba) uses a static permittivity of 7 to 92 by axis.", "A limit is the Fermi level at which the first of these native defects costs nothing, and says nothing of whether a dopant dissolves or is shallow.", "The remaining notes are on the crystal's structure and ground state.", "The gap in r²SCAN+rVV10 is typically 20 to 30% too narrow, by our tests."], "caution": "The crystal's structure or ground state is in some doubt; see the notes after the results.", "structure": {"cell": {"a": 14.374, "b": 3.793, "c": 9.482, "beta": 97.82}, "sites": [["Sb", "4i", 0.0068, 0, 0.2928], ["Sb", "4i", 0.2461, 0, 0.6832], ["S", "4i", 0.1509, 0, 0.1715], ["S", "4i", 0.3533, 0, 0.5034], ["S", "4i", 0.4301, 0, 0.1468]], "relaxed_in": "r²SCAN+rVV10", "starting_structure": "a guess, made by putting other elements into another crystal's structure, and relaxing or resizing it with learned potentials"}, "values": {"host_band_gap_eV": 1.76, "p_type_limit_above_valence_band_eV": 0.4, "n_type_limit_below_conduction_band_eV": 0.49, "growth_for_these_limits": "the best for each doping"}, "ground_state": {"method": "r²SCAN+rVV10", "program": "our DFT code", "energy_above_hull_meV_per_atom": 41, "magnetic_order": "none"}, "notes_on_the_results": {"notes": ["Aligned by the mean electrostatic potential, HSE06's valence-band top lies 0.26 eV below r²SCAN+rVV10's, and its conduction-band bottom 0.16 eV above r²SCAN+rVV10's, whose gap is 1.34 eV with the supercell's settings. These values leave out spin–orbit coupling, which narrows the ground state's gap by 0.04 eV. The chemical potentials are bounded by the crystal's competing phases, calculated in our DFT code with r²SCAN+rVV10 at 0 K. Any lower form of its own formula is ignored.", "p-type limit: 0.40 eV, counted from the valence-band top into the gap. With the Fermi level there, the S vacancy (2+) costs nothing. This is in the growth that favours p-type doping most, with chemical potentials, counted from the elements at 0 K, of −0.46 eV for Sb and −0.16 eV for S, in equilibrium with solid SbS₂ (structure by analogy). The limit depends on how stable solid SbS₂ really is, for which only a predicted structure was used.", "In that growth, with the Fermi level at the valence-band top, the formation energies, in the order in which the donors would pin it, are −0.79 eV for the S vacancy (2+), −0.87 eV for interstitial Sb (3+), −0.44 eV for interstitial Sb (5+), 0.64 eV for interstitial Sb (2+, spin 1/2), 0.54 eV for the S vacancy (+, spin 1/2) and 0.75 eV for S on Sb (+). Where a defect costs more at a greater charge, by these energies it never takes that charge with the Fermi level in the gap. Around the S vacancy (2+), its 2 nearest Sb (at first 2.51 Å away) move about 0.4 Å outwards.", "n-type limit: 0.49 eV, counted from the conduction-band bottom into the gap. With the Fermi level there, the Sb vacancy (3−) costs nothing. This is in the growth that favours n-type doping most, with chemical potentials, counted from the elements at 0 K, of 0.00 eV for Sb and −0.46 eV for S, in equilibrium with elemental Sb.", "In that growth, with the Fermi level at the conduction-band bottom, the formation energies, in the order in which the acceptors would pin it, are −1.48 eV for the Sb vacancy (3−), −0.30 eV for interstitial S (2−), 0.08 eV for Sb on S (−), 0.63 eV for the S vacancy (2−) and 0.77 eV for the S vacancy (−, spin 1/2). Around the Sb vacancy (3−), its 5 nearest S (at first 2.45 to 2.84 Å away) move by up to 0.2 Å outwards and 0.1 Å inwards.", "Interstitial Sb (4+) is left out, since it doesn't hold that charge here, and takes electrons from the valence band or from distant atoms. Whether a defect holds a charge was tested only in PBEsol or r²SCAN, so a state that is left out might be held with the Fermi level between r²SCAN's band edge and HSE06's. A hole or an electron in a wide orbital that is made of a band's own states is taken to move with that band's edge from r²SCAN to HSE06. The formation energies above include that change, which is 0.16 eV for interstitial Sb (2+, spin 1/2).", "The remaining notes are on the crystal's structure and ground state.", "Started from a learned potential's guess instead, DFT relaxes the crystal into another form, with space group C2/m and 24.91 Å³ per atom, which is 13 meV per atom lower.", "The crystal lies 41 meV per atom above another structure of this formula, one from the Materials Project in space group Pnma."]}, "run_times": {"this_property": ["Our DFT code, r²SCAN single point, 2 runs (10 atoms): 8 s (40 k-points) and 14 s (144 k-points) on 4 vCPUs (AMD EPYC).", "Our DFT code, r²SCAN single point with band energies (10 atoms, 40 k-points, bands at 98 k-points): 8 s on 16 vCPUs (AMD EPYC).", "Our DFT code, r²SCAN single point with band energies, 4 runs (10 atoms): from 8 s (40 k-points, bands at 10 k-points) to 21 s (80 k-points, bands at 4 k-points) on 4 vCPUs (AMD EPYC), summing to 55 s.", "Our DFT code, HSE06 single point with band energies (10 atoms, 60 k-points, bands at 6 k-points): 2.8 min on 16 vCPUs (AMD EPYC).", "Our DFT code, r²SCAN DFPT Γ-point phonons, permittivity and Born charges with their ground state (10 atoms, 108 k-points, further k-points of its own for the field's response): 50 s on 16 vCPUs (AMD EPYC).", "Our DFT code, r²SCAN DFPT Γ-point phonons with their ground state (10 atoms, 432 k-points): 79 s on 16 vCPUs (AMD EPYC).", "pydefect, finite-size charge corrections, 43 runs: 2 to 4 s each on 4 vCPUs, summing to 2.2 min.", "Its runs, timed or not, include those on the perfect crystal, and any on an element, but not those behind its hull of competing phases."]}}